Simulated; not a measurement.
{"layers_of": "SiH", "formula": "SiH", "series": "Only the coverage changes.", "face": "tetragonal MoSi₂(112)", "about": "Part of a network of reactions for the thermal atomic layer deposition of MoSi2 on itself. The slab was cut from the crystal at rev-vdW-DF2's lattice (a = 3.215, c = 7.867 Å), and is 8.3 Å thick, with its lowest 57% of atoms held and Si outermost. In rev-vdW-DF2 it had the lowest surface energy of 19 endings of 9 low-index faces that aren't polar, each in its smallest cell, at chemical potentials midway between those of the film's equilibria with its two neighbouring solids. In rev-vdW-DF2's tests of this slab with Cl, CO and an adatom, a finer k-mesh than the energies' moved an energy of adsorption by up to 0.02 eV (1.8%), a wider cell (where the site was the same) by 0.03 eV (2.3%), and more held layers by 0.09 eV (7.4%), where the percentages are of those energies' mean size. Its outer atoms shift off their symmetric places, in patterns that lie within 0.02 eV a cell of one another. The film is taken to be this form of the crystal, though it may grow in another, or be amorphous.", "method": "Plane-wave PAW DFT in our DFT code. rev-vdW-DF2 made the structures and vibrations, from starts that learned potentials proposed, and r²SCAN+rVV10, optB88-vdW and RPBE are single points on those structures. optB88-vdW is close kin to rev-vdW-DF2, so their agreement shows little. RPBE has no dispersion, so it binds large fragments too weakly, to the slab and to each other. A star marks what is adsorbed. Energies are electronic, with no zero-point energy unless they say so. PET-MAD ran with D3 dispersion. The slab is Mo24Si60, with its lowest 48 atoms held, in a cell of 1.24 nm² by 25 Å, with a dipole correction. Its k-mesh is 2×2 shifted for structures and 3×3 for energies, which are extrapolated from a Gaussian smearing of 0.2 eV. Each energy had a search for lower electronic states. rev-vdW-DF2's also tested for a magnet, and the other methods have spin only where it found one. Each layer is the lowest that was found with every copy whole and touching the slab, and with no atom of the slab over about 1.8 Å from its site. It has to repeat with the cell, so an order that doesn't fit is missed. Copies may not come within bonding distance, of about 1.25 single bonds, except by metal, Si or B atoms, or as bare P. Nothing here tests a layer against breaking up, or against a compound of the film.", "known_errors": ["Against 9 binding energies of H, O and small molecules on Ru, Rh and Ir, derived from measurements, the mean absolute error was 0.33 eV (29% of the mean size) in rev-vdW-DF2, 0.49 (43%) in r²SCAN+rVV10, 0.33 (29%) in optB88-vdW and 0.29 (25%) in RPBE. In rev-vdW-DF2, all of them were too strong. RPBE's error is mostly that of NH₃ and two alkanes, which it binds too weakly or not at all. In rev-vdW-DF2, 7 differences between them of over 0.2 eV (0.61 on average) were 25% off, and 100% had the right sign. So rev-vdW-DF2 missed our pass mark (0.2 eV and 25%, with differences under 50% off and 85% right in sign). Trends between faces are barely tested. No measured case had a halogen, a precursor or a large ligand, or was on Mo or a compound.", "Against the 7 densest layers seen in vacuum on Ru and Rh, the mean absolute error was 0.10 of a layer (17% of the mean size) in rev-vdW-DF2, 0.14 (23%) in r²SCAN+rVV10, 0.10 (17%) in optB88-vdW and 0.08 (14%) in RPBE. Ours end where one more molecule binds by under 30 kT, partly at assumed temperatures, and Cl's and Br's were 56% and 31% too dense in rev-vdW-DF2, though slow sticking may limit the measured ones. Against 2 measured falls of binding with coverage on Ru, the mean absolute error was 0.18 eV (41% of the mean size) in rev-vdW-DF2, 0.15 (34%) in r²SCAN+rVV10, 0.18 (40%) in optB88-vdW and 0.07 (16%) in RPBE. So rev-vdW-DF2 met our pass mark (20% in the layers, and 0.2 eV and 50% in the falls). No measured case was of a large ligand, or on Mo or a compound.", "For 42 random fragments and faces, a search twice as long from another seed differed by 0.010 eV a copy on average over 216 counts (4% of their mean change with coverage), and 0.24 at worst, where no atom of the slab had moved by over 0.8 Å. Where one had, it was 0.037 eV a copy on average over 69 counts (11% of their mean change with coverage), and 0.23 at worst.", "In 54 random cases with no spin in the narrower cells, VASP's r²SCAN+rVV10 gave the changes in a copy's mean energy with coverage within 0.011 eV of this program's on average (2.4% of their mean size), and 0.05 eV at worst."], "search": "At each count the learned potential PET-MAD began 64 to 128 relaxations, of ordered and random arrangements and of changes to the lowest. Another learned potential also ranked the lowest, with short anneals. DFT relaxed up to 4 of each count, and a lower one may exist.", "reaction": "SiH4(g) → SiH* + 1.5 H2(g)", "how_to_read": "A further copy's energy is the mean for those added since the row before. Structures have z from the clean slab's highest atom. Distances between copies leave out H. Only the last listed copy vibrates, with everything else still, and it needn't be a typical one.", "clean_face_in_rev-vdW-DF2": {"sides_Å": [[12.86, 0.0], [-3.22, 9.64]], "repeats_of_its_smallest_cell": 6, "work_function_eV": 4.58, "highest_atoms_Å": "Si 4.80 4.79 -1.60; Si 8.02 1.57 -1.60; Si 11.23 4.79 -1.60; Si 1.59 1.57 -1.60; Si 1.59 8.00 -1.60; Si 8.01 8.00 -1.60; Mo 7.24 4.02 -1.16; Mo 10.45 0.81 -1.16; Mo 0.81 4.02 -1.16; Mo 4.02 0.81 -1.16; Mo 4.02 7.24 -1.16; Mo -2.41 7.24 -1.16; Si 6.43 6.37 -0.47; Si 9.65 3.15 -0.47; Si 0.00 6.37 -0.47; Si 3.22 3.15 -0.47; Si 3.21 9.58 -0.47; Si 9.64 9.58 -0.47; Si 5.81 2.31 0.00; Si 5.81 8.74 0.00; Si -0.62 2.31 0.00; Si -0.62 8.74 0.00; Si 2.60 5.52 0.00; Si 9.03 5.52 0.00"}, "layers": [{"copies": 1, "per_nm²": 0.8, "each_further_copy_eV": {"rev-vdW-DF2": -0.31, "r²SCAN+rVV10": -0.36, "optB88-vdW": -0.14, "RPBE": -0.02, "range": "0.34 eV, 164% of their mean size (0.22 eV without RPBE)", "signs": "too near zero to tell"}, "in_rev-vdW-DF2": {"copies_by_their_bonds": {"Si to 1 Mo and 4 Si": 1}, "bonds_to_the_slab_Å": {"Si–Mo": "2.65", "Si–Si": "2.36 to 2.63"}, "mean_bader_charge_e": -0.03, "work_function_eV": 4.53, "largest_move_of_a_slab_atom_Å": 0.65, "the_last_copy's_wavenumbers_cm-1": "195 220 293 474 515 2104", "structure_Å": "Si 13.95 1.99 0.55; H 14.49 1.83 1.94"}}, {"copies": 3, "per_nm²": 2.4, "each_further_copy_eV": {"rev-vdW-DF2": -0.18, "r²SCAN+rVV10": -0.17, "optB88-vdW": -0.02, "RPBE": 0.11, "range": "0.29 eV, 242% of their mean size (0.16 eV without RPBE)", "signs": "differ, but only by RPBE's"}, "mean_of_all_copies_eV": {"rev-vdW-DF2": -0.23, "r²SCAN+rVV10": -0.23, "optB88-vdW": -0.06, "RPBE": 0.07}, "in_rev-vdW-DF2": {"copies_by_their_bonds": {"Si to 1 Mo and 4 Si": 3}, "bonds_to_the_slab_Å": {"Si–Mo": "2.67", "Si–Si": "2.36 to 2.59"}, "to_the_nearest_other_copy_Å": "4.54", "mean_bader_charge_e": 0.01, "work_function_eV": 4.44, "largest_move_of_a_slab_atom_Å": 0.5, "the_last_copy's_wavenumbers_cm-1": "201 231 290 502 523 2104", "structure_Å": "Si 1.98 7.58 0.57; H 1.81 8.07 1.97; Si -1.23 4.36 0.57; H -1.40 4.85 1.97; Si 8.41 1.15 0.57; H 8.25 1.64 1.97"}}, {"copies": 6, "per_nm²": 4.8, "each_further_copy_eV": {"rev-vdW-DF2": -0.44, "r²SCAN+rVV10": -0.4, "optB88-vdW": -0.39, "RPBE": -0.12, "range": "0.32 eV, 95% of their mean size (0.05 eV without RPBE)", "signs": "agree"}, "mean_of_all_copies_eV": {"rev-vdW-DF2": -0.34, "r²SCAN+rVV10": -0.32, "optB88-vdW": -0.22, "RPBE": -0.03}, "in_rev-vdW-DF2": {"copies_by_their_bonds": {"Si to 1 Mo and 2 Si": 4, "Si to 2 Si": 2}, "bonds_to_the_slab_Å": {"Si–Mo": "2.59 to 2.74", "Si–Si": "2.30 to 2.86"}, "to_the_nearest_other_copy_Å": "2.31 to 2.39", "contacts_of_bonding_length_between_copies": {"Si–Si": 3}, "mean_bader_charge_e": 0.02, "work_function_eV": 4.49, "largest_move_of_a_slab_atom_Å": 0.55, "the_last_copy_is_bonded": "Si to 1 Mo and 2 Si", "the_last_copy's_wavenumbers_cm-1": "165 311 329 442 612 2085", "structure_Å": "Si 3.61 4.45 1.40; H 3.07 3.61 2.54; Si -0.45 4.23 1.20; H 0.44 4.33 2.41; Si 5.96 4.55 1.24; H 6.84 4.55 2.46; Si 7.16 0.98 1.48; H 6.55 0.15 2.57; Si -2.13 5.93 1.25; H -2.01 6.84 2.44; Si 9.46 0.91 1.28; H 10.27 0.81 2.54"}}, {"copies": 9, "per_nm²": 7.3, "each_further_copy_eV": {"rev-vdW-DF2": -0.25, "r²SCAN+rVV10": -0.21, "optB88-vdW": -0.14, "RPBE": 0.1, "range": "0.35 eV, 200% of their mean size (0.11 eV without RPBE)", "signs": "differ, but only by RPBE's"}, "mean_of_all_copies_eV": {"rev-vdW-DF2": -0.31, "r²SCAN+rVV10": -0.28, "optB88-vdW": -0.2, "RPBE": 0.02}, "in_rev-vdW-DF2": {"copies_by_their_bonds": {"Si to 1 Mo and 2 Si": 6, "Si to 2 Si": 3}, "bonds_to_the_slab_Å": {"Si–Mo": "2.60 to 2.72", "Si–Si": "2.28 to 2.88"}, "to_the_nearest_other_copy_Å": "2.35 to 2.41", "contacts_of_bonding_length_between_copies": {"Si–Si": 6}, "mean_bader_charge_e": 0.02, "work_function_eV": 4.54, "largest_move_of_a_slab_atom_Å": 0.52, "the_last_copy_is_bonded": "Si to 1 Mo and 2 Si", "the_last_copy's_wavenumbers_cm-1": "229 250 303 549 607 1994", "structure_Å": "Si 0.80 7.65 1.48; H 0.35 6.96 2.75; Si 3.92 4.14 1.93; H 3.76 4.35 3.41; Si -0.42 4.17 1.22; H 0.49 4.25 2.42; Si 6.13 4.61 1.28; H 7.12 4.66 2.41; Si 7.16 0.69 1.94; H 7.01 0.98 3.42; Si 3.91 1.82 1.31; H 3.52 0.93 2.48; Si -2.12 5.88 1.26; H -2.11 6.75 2.49; Si 9.41 0.95 1.31; H 10.37 0.76 2.46; Si 3.15 8.03 1.36; H 3.79 7.26 2.51"}}, {"copies": 12, "per_nm²": 9.7, "each_further_copy_eV": {"rev-vdW-DF2": -0.04, "r²SCAN+rVV10": 0.03, "optB88-vdW": 0.07, "RPBE": 0.39, "range": "0.43 eV, 325% of their mean size (0.11 eV without RPBE)", "signs": "differ"}, "mean_of_all_copies_eV": {"rev-vdW-DF2": -0.24, "r²SCAN+rVV10": -0.2, "optB88-vdW": -0.13, "RPBE": 0.11}, "in_rev-vdW-DF2": {"copies_by_their_bonds": {"Si to 1 Mo and 2 Si": 5, "Si to 2 Si": 2, "Si to 3 Si": 2, "Si to 1 Si": 2, "Si to 1 Mo and 3 Si": 1}, "bonds_to_the_slab_Å": {"Si–Mo": "2.61 to 2.70", "Si–Si": "2.28 to 2.82"}, "to_the_nearest_other_copy_Å": "2.31 to 2.41", "contacts_of_bonding_length_between_copies": {"Si–Si": 8}, "mean_bader_charge_e": -0.01, "work_function_eV": 4.48, "largest_move_of_a_slab_atom_Å": 0.54, "the_last_copy_is_bonded": "Si to 1 Mo and 2 Si", "the_last_copy's_wavenumbers_cm-1": "192 263 344 433 582 2004", "structure_Å": "Si 0.61 7.56 1.51; H 0.18 6.98 2.83; Si 3.87 4.01 1.92; H 3.79 4.28 3.41; Si -0.53 4.45 1.17; H 0.28 4.43 2.45; Si 6.05 4.51 1.18; H 7.01 4.64 2.33; Si 7.43 0.94 1.66; H 6.80 0.44 2.93; Si 3.46 1.67 1.38; H 4.03 0.83 2.50; Si -2.30 6.04 1.18; H -2.27 6.93 2.39; Si 1.16 0.94 1.49; H 0.71 0.25 2.75; Si 11.13 1.63 2.41; H 11.79 1.78 3.75; Si 9.08 2.59 2.01; H 8.65 3.57 3.07; Si 2.89 7.58 1.24; H 3.73 7.53 2.48; Si 10.80 -0.40 1.31; H 11.46 -1.70 1.73"}}, {"copies": 15, "per_nm²": 12.1, "mean_of_all_copies_eV": {"rev-vdW-DF2": -0.15, "r²SCAN+rVV10": -0.11, "optB88-vdW": -0.04, "RPBE": 0.21}, "in_rev-vdW-DF2": {"copies_by_their_bonds": {"Si to 1 Si": 5, "Si to 1 Mo and 2 Si": 4, "Si to 2 Si": 2, "Si to 3 Si": 1, "Si to 1 Mo and 4 Si": 1, "Si to 1 Mo and 1 Si": 1, "Si to 1 Mo and 3 Si": 1}, "bonds_to_the_slab_Å": {"Si–Mo": "2.60 to 2.73", "Si–Si": "2.31 to 2.92"}, "to_the_nearest_other_copy_Å": "2.31 to 3.18", "contacts_of_bonding_length_between_copies": {"Si–Si": 13}, "mean_bader_charge_e": -0.02, "work_function_eV": 4.52, "largest_move_of_a_slab_atom_Å": 1.26, "the_last_copy_is_bonded": "Si to 2 Si", "the_last_copy's_wavenumbers_cm-1": "208 276 322 545 622 2053", "structure_Å": "Si 6.99 6.83 1.80; H 7.16 6.97 3.30; Si 10.69 5.09 0.46; H 11.34 5.20 1.81; Si 1.62 7.40 2.18; H 1.23 7.65 3.61; Si 10.39 0.34 1.77; H 11.34 -0.76 2.22; Si 6.15 4.59 1.23; H 7.03 4.19 2.39; Si 3.48 1.66 1.40; H 4.10 0.86 2.55; Si 0.94 5.26 1.32; H 0.67 4.31 2.47; Si 5.01 9.44 2.73; H 5.22 8.93 4.13; Si 3.89 7.65 1.59; H 4.61 6.55 2.36; Si 4.00 3.95 1.95; H 3.78 4.33 3.39; Si 9.09 3.23 2.49; H 9.00 4.63 3.03; Si 7.20 1.86 2.61; H 6.19 2.14 3.69; Si -1.62 2.37 2.56; H -0.83 2.40 3.84; Si -1.79 8.33 1.06; H -2.31 7.66 2.31; Si 1.18 1.05 1.58; H 0.66 0.78 2.97"}}, {"copies": 16, "per_nm²": 12.9, "mean_of_all_copies_eV": {"rev-vdW-DF2": -0.12, "r²SCAN+rVV10": -0.07, "optB88-vdW": -0.01, "RPBE": 0.24}, "in_rev-vdW-DF2": {"copies_by_their_bonds": {"Si to 1 Si": 6, "Si to 1 Mo and 2 Si": 4, "Si to 2 Si": 2, "Si to 1 Mo and 1 Si": 2, "Si to 3 Si": 1, "no bond to the slab": 1}, "bonds_to_the_slab_Å": {"Si–Mo": "2.51 to 2.65", "Si–Si": "2.35 to 2.82"}, "to_the_nearest_other_copy_Å": "2.32 to 2.39", "contacts_of_bonding_length_between_copies": {"Si–Si": 17, "H–Si": 1}, "mean_bader_charge_e": -0.02, "work_function_eV": 4.47, "largest_move_of_a_slab_atom_Å": 1.22, "the_last_copy_is_bonded": "Si to 1 Mo and 2 Si", "the_last_copy's_wavenumbers_cm-1": "260 269 325 533 564 2030", "structure_Å": "Si 10.94 6.33 1.35; H 9.96 6.12 2.49; Si 9.20 3.18 2.25; H 9.14 4.43 3.07; Si -0.50 4.44 1.19; H 0.37 4.29 2.42; Si 7.34 6.80 1.96; H 7.62 6.71 3.44; Si -0.35 7.76 2.35; H -0.77 8.48 3.60; Si 11.22 2.06 2.47; H 11.97 2.00 3.76; Si 5.99 4.38 1.08; H 6.87 4.42 2.32; Si 1.69 6.61 2.50; H 1.83 5.82 3.77; Si 7.03 9.81 1.37; H 7.86 8.37 1.77; Si 7.30 1.87 2.46; H 6.40 2.24 3.61; Si 1.06 0.93 1.41; H 0.55 0.16 2.61; Si 5.03 6.83 1.39; H 4.38 6.29 2.64; Si 2.80 8.65 2.53; H 2.13 9.55 3.54; Si 3.81 3.96 1.82; H 3.82 4.14 3.32; Si 5.06 9.35 2.69; H 5.58 9.05 4.07; Si 3.31 1.64 1.32; H 3.97 0.95 2.48"}}, {"copies": 17, "per_nm²": 13.7, "mean_of_all_copies_eV": {"rev-vdW-DF2": -0.06, "r²SCAN+rVV10": -0.01, "optB88-vdW": 0.05, "RPBE": 0.3}, "in_rev-vdW-DF2": {"copies_by_their_bonds": {"Si to 1 Si": 5, "Si to 1 Mo and 2 Si": 4, "Si to 2 Si": 3, "no bond to the slab": 2, "Si to 1 Mo and 3 Si": 1, "Si to 1 Mo and 4 Si": 1, "Si to 1 Mo and 1 Si": 1}, "bonds_to_the_slab_Å": {"Si–Mo": "2.53 to 2.73", "Si–Si": "2.34 to 2.91"}, "to_the_nearest_other_copy_Å": "2.31 to 2.42", "contacts_of_bonding_length_between_copies": {"Si–Si": 19, "H–Si": 1}, "mean_bader_charge_e": -0.02, "work_function_eV": 4.43, "largest_move_of_a_slab_atom_Å": 1.26, "the_last_copy_is_bonded": "no bond to the slab", "the_last_copy's_wavenumbers_cm-1": "203 275 357 533 622 2067", "structure_Å": "Si 0.29 4.65 1.37; H 0.49 3.67 2.52; Si 2.58 8.39 2.46; H 1.95 9.31 3.47; Si -0.47 8.06 2.58; H -0.40 9.15 3.60; Si 3.77 3.90 1.88; H 3.75 4.11 3.38; Si 4.92 6.83 1.42; H 4.24 6.16 2.60; Si 10.85 5.22 0.86; H 10.17 5.59 2.17; Si 4.85 9.17 2.65; H 5.42 8.85 4.01; Si 11.01 1.93 2.52; H 11.63 1.76 3.87; Si 10.31 8.14 1.57; H 9.22 7.65 2.49; Si 3.20 1.58 1.31; H 4.16 1.06 2.34; Si 5.96 4.32 1.12; H 6.83 4.37 2.38; Si 8.98 3.03 2.41; H 8.92 4.23 3.31; Si 0.99 0.92 1.86; H 0.87 1.16 3.34; Si 7.08 1.70 2.49; H 6.14 2.05 3.61; Si 6.85 9.76 1.36; H 7.51 8.33 1.76; Si 7.20 6.69 2.03; H 7.41 6.62 3.53; Si 1.23 6.44 2.68; H 1.47 5.83 4.04"}}], "denser_layers": "With 18 copies PET-MAD's relaxations left no such layer: a copy broke up (59 starts); one of the slab's atoms left its site (3 starts); a copy rose out of contact with the slab (2 starts). DFT didn't try that count. So the last row is where the search ended, and a real layer may saturate before or after it.", "unevenness": "In rev-vdW-DF2 these counts lie above patches of a thinner and a denser layer: 3 (0.33 eV a cell). Either the copies gather into islands, or the denser layer rebuilds the face, or the cell or the search missed a lower arrangement.", "lower_structures": ["In rev-vdW-DF2, with 15 in the cell, a start in which a copy broke up ended 0.34 eV a cell lower, so that layer is at best metastable.", "In rev-vdW-DF2, with 16 in the cell, a start in which a copy broke up ended 1.26 eV a cell lower, so that layer is at best metastable."], "whether_the_methods_agree_on_further_copies": {"margin_eV": 0.05, "on_each_member's_sign": {"agree": 1, "disagree": 2, "too_close_to_tell": 2}, "on_each_pair's_order": {"agree": 7, "disagree": 0, "too_close_to_tell": 3}}, "doubts": ["Some of these results are doubtful; see the notes after them."], "notes_on_the_results": {"doubts": ["With 15, 16, 17 in the cell, atoms of the slab move by up to 1.3 Å, which the listed structures don't show. So those energies include a lifting of atoms or a rebuilding of the face, which wasn't searched for itself. They can lie several eV a cell above the lowest, so no further copy's energy is listed between such a row and the next."]}, "run_times": ["a search for a fragment's layers with the learned potential PET-MAD (120 atoms): 3,299 s on 16 vCPUs (AMD EPYC).", "anneals by molecular dynamics, and relaxations with a learned potential, and not DFT, 8 runs (86 to 118 atoms): 93 to 164 s each on one shared H100.", "relaxations with a learned potential, and not DFT, 8 runs (86 to 118 atoms): 1 to 2 s each on one shared H100.", "rev-vdW-DF2 relaxation of a slab in our DFT code, 34 runs (84 to 118 atoms): 23 to 278 s each on 16 vCPUs (AMD EPYC).", "rev-vdW-DF2 single point on a slab in our DFT code, with a search for lower electronic states, 10 runs (84 to 118 atoms): 16 to 238 s each on 16 vCPUs (AMD EPYC).", "r²SCAN+rVV10 single point on a slab in our DFT code, with a search for lower electronic states, 9 runs (84 to 118 atoms): 89 to 179 s each on 16 vCPUs (AMD EPYC).", "optB88-vdW single point on a slab in our DFT code, with a search for lower electronic states, 9 runs (84 to 118 atoms): 29 to 50 s each on 16 vCPUs (AMD EPYC).", "RPBE single point on a slab in our DFT code, with a search for lower electronic states, 9 runs (84 to 118 atoms): 23 to 41 s each on 16 vCPUs (AMD EPYC).", "rev-vdW-DF2 force constants of an adsorbate by finite differences in our DFT code, 8 runs (86 to 118 atoms): 109 to 174 s each on 16 vCPUs (AMD EPYC)."]}